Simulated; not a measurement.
{"formula": "La3Ni3Si2", "space_group": "Pnma", "property": "orbital make-up of the electronic states", "method": {"name": "r²SCAN, with Löwdin's projections of the states", "program": "our DFT code", "known_error": "In our tests on 61 crystals, our DFT code and VASP agreed within 0.05 eV on a centre and 1 point on a share nine times in ten, but another choice of orbitals often changes a share by 10 to 60% of itself, and typically moves a centre by 0.1 eV, or by 0.3 for an early metal's d and 0.7 for a metal's p."}, "notes": ["Our DFT code projects the states on free atoms' orbitals, made orthogonal by Löwdin's method, and our own script averages over energy, so counts and shares are approximate.", "A shell's centre is the mean energy of the middle 80% of its filled states, over all its element's atoms, and its marks are the means around their 10% and 90% points. Its count includes its share of the bonds, so a formally empty shell has one too.", "Energies are from the Fermi level, and states are counted down to −12 eV, or −17 for La 5d and Si 3p. A shell may have gaps between its marks, so its centre is a mean and needn't be a level. Weight in a distant band can pull a mark far out, and the centre too.", "Densities of states are of both spins, and are converged to about 5%, except beside narrow peaks and in dips. Those at the Fermi level are averaged over about 0.1 eV, so beside a steep edge they take in its tail.", "The rest of the states lies in shells that aren't named, such as most elements' outer s, or in no orbital, as between the atoms. Most metals' empty p shells aren't projected on, so their neighbours' counts and shares take in part of that weight.", "The d shell of La is wide enough to take in part of the neighbours' states, so its weight in the filled states and at the Fermi level can be too high.", "The f shell of La is empty in the free atom, so its count is mixed in from other states, and its weight in the filled states and at the Fermi level depends much on the projection."], "structure": {"cell": {"a": 7.502, "b": 13.884, "c": 6.234}, "sites": [["La", "4c", 0.1075, 0.25, 0.1175], ["La", "8d", 0.0249, 0.6063, 0.3623], ["Ni", "4c", 0.2715, 0.25, 0.5408], ["Ni", "8d", 0.1193, 0.0401, 0.11], ["Si", "8d", 0.1787, 0.5845, 0.8682]], "relaxed_in": "r²SCAN", "starting_structure": "a calculated one from the Alexandria database"}, "values": {"filled_shells": {"La 5d": {"electrons_per_atom": 2.3, "centre_eV": -2.32, "lower_mark_eV": -6.0, "upper_mark_eV": -0.4}, "La 4f": {"electrons_per_atom": 0.2, "centre_eV": -1.78, "lower_mark_eV": -3.9, "upper_mark_eV": -0.4}, "Ni 3d": {"electrons_per_atom": 8.8, "centre_eV": -2.31, "lower_mark_eV": -3.5, "upper_mark_eV": -1.4}, "Si 3p": {"electrons_per_atom": 3.0, "centre_eV": -3.06, "lower_mark_eV": -4.7, "upper_mark_eV": -0.9}}, "states_at_the_fermi_level_per_eV_per_atom": 0.6, "mean_states_per_eV_per_atom_in_ranges_from_the_fermi_level": {"−1.5 to 0 eV": 0.62, "−0.3 to 0 eV": 0.4, "0 to 0.3 eV": 0.73, "0 to 1.5 eV": 0.77}, "shares_at_the_fermi_level_percent": {"La 5d": 48, "Ni 3d": 20, "Si 3p": 12, "La 4f": 5, "the rest": 15}, "states_at_the_fermi_level_per_eV_per_atom_of_its_element": {"La 5d": 0.77, "La 4f": 0.086, "Ni 3d": 0.32, "Si 3p": 0.29}}, "ground_state": {"method": "r²SCAN", "program": "our DFT code", "energy_above_hull_meV_per_atom": 0, "magnetic_order": "none"}, "notes_on_the_results": {"notes": ["Within 1.5 eV of the Fermi level the density of states, per eV and atom and averaged over about 0.1 eV, is highest (0.97) at +0.80 eV. Within 1.5 eV of the Fermi level it is lowest (0.37) at −0.20 eV."]}, "run_times": {"this_property": ["Our DFT code, r²SCAN single point with density of states (32 atoms, 90 k-points, 495-point k-mesh for the density of states): 2.3 min on 16 vCPUs (AMD EPYC)."]}}